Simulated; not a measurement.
{"formula": "CaRu2O6", "space_group": "P-31m", "property": "electric field gradients and quadrupole couplings", "method": {"name": "r²SCAN", "program": "dft", "known_error": "In our tests on 74 crystals, none a known magnet or with a U, 83 quadrupole couplings lay typically 10% from the measured ones, but small ones can be far off, and in four salts with nearly degenerate d orbitals Fe's Mössbauer splittings were mostly 1.6 to 3 times too large."}, "notes": ["The gradients are for atoms at rest. Vzz is the tensor's principal value of largest size. A coupling is the size of eQVzz/h, for the isotope's tabulated quadrupole moment Q (Stone, IAEA, INDC(NDS)-0833, 2021).", "The gradients are those of the magnetic state, whose order, uneven filling of the orbitals or slight distortion can give a site a gradient or an asymmetry that the structure's symmetry forbids. Where it makes a site's atoms differ, the largest is given. An NQR line leaves out the hyperfine field of that order, which would split it.", "The remaining notes are on the crystal's structure and ground state.", "r²SCAN can choose the wrong magnetic order, or give one to a crystal that really has none."], "caution": "Some of these results are doubtful; see the notes after them.", "values": {"sites": {"Ca": {"Vzz_1e21_V_per_m2": -0.199, "asymmetry": 0.0, "isotope": "43Ca", "quadrupole_coupling_size_MHz": 0.197, "highest_NQR_line_MHz": 0.042}, "Ru": {"Vzz_1e21_V_per_m2": 4.28, "asymmetry": 0.0, "isotope": "101Ru", "quadrupole_coupling_size_MHz": 47.6, "highest_NQR_line_MHz": 14.3}, "O": {"Vzz_1e21_V_per_m2": -4.25, "asymmetry": 0.8, "Vzz_axis": "at 86° to its shortest bond (to Ru)", "isotope": "17O", "quadrupole_coupling_size_MHz": 2.63, "highest_NQR_line_MHz": 0.718}}}, "structure": {"cell": {"a": 5.176, "c": 4.905}, "sites": [["Ca", "1a", 0, 0, 0], ["Ru", "2d", "1/3", "2/3", 0.5], ["O", "6k", 0.3714, 0, 0.2868]], "relaxed_in": "r²SCAN", "starting_structure": "a calculated one from the Alexandria database"}, "ground_state": {"method": "r²SCAN", "program": "dft", "energy_above_hull_meV_per_atom": 0, "magnetic_order": "antiferromagnetic"}, "notes_on_the_results": {"notes": ["By Löwdin's projections, O's p orbital along the axis of Vzz holds 1.69 electrons, and the two across it 1.59 each on average. These counts move charge from anions to cations, so they compare only between sites with like neighbours, and to about 0.03 electron. So small an imbalance says little about the gradient.", "Where the asymmetry is near 1, Vzz's sign and axis say little.", "The remaining notes are on the crystal's structure and ground state.", "Without a U, the gap in r²SCAN of a compound with moments on an open d shell can be several times too narrow.", "The ground state leaves out spin–orbit coupling, which is strong on Ru, and can change or remove the moments, and with them the order and any gap."]}, "run_times": {"this_property": ["r²SCAN single point with electric field gradients (18 atoms, 196 k-points, spin-polarised): 10 s on 16 vCPUs (Intel Xeon).", "r²SCAN single point (18 atoms, 196 k-points, spin-polarised): 11 s on 16 vCPUs (Intel Xeon).", "Together these used 5.6 vCPU-minutes."]}}